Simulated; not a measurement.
{"formula": "BaFeNpO5", "space_group": "C2/c", "property": "refractive index and optical absorption", "method": {"name": "r²SCAN+U by independent particles, moved to HSE06's gap, without excitons, local fields, phonons or spin–orbit coupling", "program": "dft", "known_error": "We have no test on magnets, and in our tests on 54 other crystals with direct gaps over 1.2 eV, it missed the refractive index measured below the gap by 3% on average."}, "notes": ["In a magnet one shift for all transitions is crude, and those within an ion's own shell, which colour many such crystals, are missing. With Np, spin–orbit coupling could lower the edge by anything from almost nothing to about 1.2 eV, and no value from this spectrum is corrected for that. If p, d or f levels of Np form a band edge, spin–orbit coupling mixes them, which can brighten a weak or forbidden transition, though not one that parity forbids. r²SCAN+U misplaces the f levels of Np, so the transitions from or to them are unreliable.", "Spin–orbit coupling, which is left out, splits a partly filled f shell, and may change the gap and this spectrum markedly.", "The onsets share the error of HSE06's gap. We have no test on such magnets, and in our tests on four magnetic dioxides of actinides HSE06 missed the measured gap by 0.3 eV on average.", "The remaining notes are on the crystal's structure and ground state.", "A partly filled 5f shell has several states in r²SCAN, and a calculation can end in one that is up to 0.1 eV per atom above the lowest, with another gap and another ranking of the magnetic orders.", "The ground state's moments on neptunium are the spins alone, without the orbital moments that spin–orbit coupling brings. The real moments on neptunium, and their order, may be quite different, or they may vanish.", "r²SCAN puts the filled 5f levels of neptunium too high and the empty ones too low, so the real gap may be much wider than r²SCAN's, as it was by 1.5 to 2 eV in our tests of three dioxides.", "With spin–orbit coupling a gap in r²SCAN+U is usually too narrow, so it needn't be nearer the real one than the gap without.", "r²SCAN+U can choose the wrong magnetic order, or give one to a crystal that really has none."], "values": {"refractive_index_at_long_wavelengths": 2.17, "electronic_permittivity": 4.69, "refractive_index_at_589_nm": 2.53, "refractive_index_at_589_nm_by_polarisation": {"at 21° from c": 2.3, "at 42° from a": 2.47, "along b": 2.79}, "birefringence_at_long_wavelengths": 0.139, "birefringence_at_589_nm": 0.483, "abbe_number": null, "onset_of_direct_absorption_at_1_per_μm_eV": 2.11, "onset_above_band_gap_eV": 0.7, "onset_of_direct_absorption_at_10_per_μm_eV": 3.36, "direct_absorption_at_589_nm_per_μm": 0, "efficiency_of_an_ideal_solar_cell_0.5_μm_thick_by_direct_absorption_percent": 11.6}, "structure": {"cell": {"a": 6.916, "b": 9.981, "c": 7.995, "beta": 111.11}, "sites": [["Ba", "4e", 0, 0.3291, 0.25], ["Fe", "4e", 0, 0.6844, 0.25], ["Np", "4a", 0, 0, 0], ["O", "4e", 0, 0.0656, 0.25], ["O", "8f", 0.08, 0.1933, 0.5895], ["O", "8f", 0.1949, 0.4479, 0.917]], "relaxed_in": "r²SCAN+U (U = 2.5 eV on Fe)", "starting_structure": "a calculated one from the Alexandria database"}, "ground_state": {"method": "r²SCAN+U", "program": "dft", "energy_above_hull_meV_per_atom": 92, "magnetic_order": "ferromagnetic"}, "notes_on_the_results": {"notes": ["Every transition is moved up by 0.96 eV, which makes the least direct gap 2.11 eV, as in HSE06. The band gap in HSE06 is 1.41 eV, and without a phonon or the flip of a spin nothing is absorbed between the two.", "The transition across r²SCAN+U's least direct gap, at Γ, is forbidden or nearly so: its Kane energy 2|p|²/m is under 0.01 eV. The first transition at that point whose mean Kane energy is 1 eV or more lies 2.46 eV higher.", "The polarisations' onsets lie close together: their spread, from where one reaches 1 per μm to where all do, is 0.04 eV.", "Up to 9 eV, the mean ε₂, smoothed by 0.1 eV, has peaks of 1.2 at 2.4 eV, 4.0 at 4.6 eV, 3.5 at 7.3 eV and 3.7 at 8.7 eV.", "The mean index doesn't rise from 656 nm to 486, where it is 2.32 and 2.21, so it has no Abbe number.", "Sunlight (AM1.5G) offers 32.5 mA/cm² above the band gap of 1.41 eV, of which a film 500 nm thick on a mirror, with no reflection at its front, absorbs 11.6 by direct transitions. With only the radiative loss of a perfect absorber with that gap, a film's efficiency would be 11.6%."]}, "run_times": {"this_property": ["HSE06 single point with band energies, 2 runs (16 atoms, 30 k-points, bands at 5 k-points, spin-polarised): 8.0 to 11 min each on 16 vCPUs (Intel Xeon).", "PBEsol+U single point, 2 runs (16 atoms, 12 k-points, spin-polarised): 17 to 37 s each on 4 vCPUs (Intel Xeon).", "PBEsol+U search for the lowest filling of the orbitals (16 atoms, 12 k-points, spin-polarised, light settings): 3.9 min on 4 vCPUs (Intel Xeon).", "r²SCAN+U single point with independent-particle optics, 2 runs (16 atoms, 192 k-points, spin-polarised): 2.1 min (1 k-point for the optics, 66 empty bands) and 33 min (97 empty bands, k·p interpolation between the k-points) on 16 vCPUs (Intel Xeon).", "Together these used 15 vCPU-hours."]}}